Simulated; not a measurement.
{"material": "amorphous SiO₂/largely crystalline HfO₂ with an oxide layer of 75% Po and 25% Dy", "family": "dipole layers between amorphous silica and largely crystalline hafnia", "design": {"dopant": "Dy", "codopant": "Po", "share": 75}, "added_cations_1e14_per_cm2": {"Dy": 1.81, "Po": 5.44}, "method": "Learned potentials made this structure. NEP89 quenched the two films, and PET-MAD relaxed them, and then, with every mass set to 25 u, melted the middle of the stack at 5000 K, held it at 3200 K for 4.5 ps, cooled it to 1400 K in 9 ps and then to 100 K, and relaxed it. r²SCAN in our DFT code at 500 eV (PAW, Γ point, dipole correction) then relaxed it for up to 12 steps, towards 0.12 eV/Å. Atoms tagged 0 stayed where the potentials put them, and those tagged 2 moved as one body. The undoped stacks' and crystalline oxides' values were calculated beforehand in our DFT code, with the same PAW files. A threshold shift is the vacuum step of a blank, which is the same stack with a layer of HfO₂, less this stack's. The learned potential is poor for open 4f shells, so it melted Y in place of Dy, and only the DFT relaxation tells the two apart. There Dy is trivalent, with its 4f electrons held in the core, so their levels are left out of the gap.", "check_against_measurements": "This method missed its check: for six elements, differences between mean shifts were 0.32 V off, where 0.25 was allowed and predicting no change gives 0.44. That supports a large change's direction, and not its size. The other quantities are unchecked. Measured with Dy alone, in other stacks: about −0.25 V from a 1 nm cap, of which an unknown share reached the interface (Van Elshocht et al., Journal of Vacuum Science and Technology B 27, 209, 2009). No measured shift was compared for Po.", "limits": "There is no silicon channel, gate metal or fixed charge, and the layer was put at the interface by hand. The potentials have no explicit long-range electrostatics. PET-MAD's energies favour large dipoles more than r²SCAN's do, so it probably exaggerates differences between layers. The slab's free faces can set its gap. The melt's height is fixed by an assumed volume for each oxide, which the added thickness mostly repeats.", "note": "This is one small glass. Its step scatters from glass to glass by 0.6 to 1.2 V, depending on the layer, so only the mean of many is a prediction. A state's shares are as our DFT code divides it among the atoms, and another division would give other shares.", "caution": "Some of these results are doubtful; see the notes after them.", "zero_of_the_shifts": "The blank only adds HfO₂ to HfO₂, which should shift nothing, yet its vacuum step lies 0.26 ± 0.05 V from that of the stack with no layer, for an unknown cause. So the zero of these shifts is unsure by about that much, and those from the blank were mostly more negative than the measured ones.", "threshold_shift_of_all_cells_V": {"mean": -0.756, "standard_error": 0.068, "cells": 127, "mean_from_the_stack_with_no_layer": -0.495}, "r2SCAN": {"vacuum_step_hafnia_less_silica_eV": -1.484, "slab_gap_eV": 2.747, "highest_filled_state_shares": {"O": 0.95, "Si": 0.03, "Hf": 0.0, "Po": 0.01, "Dy": 0.01}, "lowest_empty_state_shares": {"O": 0.45, "Si": 0.01, "Hf": 0.03, "Po": 0.5, "Dy": 0.0}, "threshold_shift_V": 0.119, "largest_force_left_eV_per_angstrom": 0.277, "dopants": {"Dy": {"effective_coordination_number": 6.39, "oxygen_bond_angstrom": 2.301, "share_of_its_oxygens_on_Si": 0.46, "share_of_its_oxygens_on_Hf": 0.69}, "Po": {"effective_coordination_number": 4.23, "oxygen_bond_angstrom": 2.123, "share_of_its_oxygens_on_Si": 0.28, "share_of_its_oxygens_on_Hf": 0.76}}, "Si_O_Si_bridges": 43, "oxygens_on_one_Si": 11, "O_O_bonds": 0}, "structure_from_the_learned_potentials": {"cell_angstrom": [10.5, 10.5, 30.0], "elements": "O O O O O Si Si O Si Si Si Si O O O O O O Si O O O Si O Si Si O Si Si O O O O O O Si O O O O Si O O O O Si Si Si O O O Si Si Si O O O O O O O Si O O O Si O O Si Si O O Hf O O O Hf Hf O O O O Hf O O Hf O O Hf O Hf O O O Hf O O O O O Hf Hf O O O O O O O Hf O O O O O O O Hf Hf Hf Hf O O O O O Hf O O Hf Hf O O Hf Hf O O Hf Hf O Hf Hf O O Po O O O O O O Po Po O Po O O O Po O O Dy O O Po O Dy", "tags": "00011101110100101100001110110011101000110001010010101100001001111000111112211211212111211122221112222112222221121112112221112222221211211211122111111111111111111111111", "positions_angstrom": [[0.65, 7.372, 8.923], [7.923, 1.244, 9.151], [8.606, 9.774, 6.138], [5.43, 7.918, 15.749], [3.114, 10.353, 10.935], [7.829, 6.877, 10.277], [7.054, 9.508, 6.581], [6.596, 7.486, 11.065], [8.108, 2.831, 9.531], [5.22, 7.012, 11.819], [3.577, 5.791, 7.513], [4.338, 1.919, 13.185], [9.646, 9.429, 8.446], [1.666, 3.479, 5.586], [8.981, 7.979, 10.445], [0.365, 2.667, 7.685], [1.147, 9.502, 14.03], [1.846, 4.573, 11.044], [6.63, 6.561, 7.316], [2.725, 1.775, 7.208], [2.504, 6.864, 6.914], [7.392, 6.573, 8.761], [4.412, 7.085, 14.803], [1.94, 8.716, 16.515], [5.66, 3.847, 11.298], [6.426, 0.661, 8.889], [5.45, 3.039, 12.73], [8.953, 4.345, 11.785], [10.016, 9.482, 6.878], [9.395, 3.806, 5.814], [9.279, 3.156, 10.631], [8.441, 5.526, 10.839], [5.93, 5.315, 11.877], [0.58, 0.2, 6.695], [4.307, 3.891, 10.437], [1.262, 1.297, 7.698], [8.175, 3.65, 8.127], [7.003, 2.709, 5.887], [6.73, 3.2, 10.305], [4.726, 8.621, 11.854], [0.353, 3.848, 6.538], [1.536, 0.612, 9.126], [5.041, 6.431, 7.605], [4.808, 9.805, 17.442], [3.737, 4.37, 6.768], [0.152, 0.137, 13.444], [5.783, 1.675, 6.197], [3.136, 2.977, 6.203], [9.162, 9.971, 13.113], [4.432, 2.27, 5.47], [9.64, 5.106, 17.42], [7.929, 3.869, 6.54], [3.238, 5.11, 10.457], [1.565, 0.023, 10.674], [6.676, 9.743, 8.154], [6.801, 7.912, 6.411], [5.627, 1.62, 7.831], [6.175, 0.134, 5.755], [8.765, 3.394, 15.657], [0.434, 5.36, 7.155], [0.163, 8.031, 6.461], [10.237, 8.486, 9.621], [0.743, 9.154, 10.658], [3.822, 6.427, 11.177], [4.935, 0.463, 12.803], [0.928, 6.899, 7.367], [2.892, 5.455, 8.945], [7.207, 5.324, 6.43], [4.634, 10.135, 11.409], [1.56, 8.266, 15.002], [0.776, 0.698, 12.001], [2.974, 7.692, 14.419], [0.708, 3.735, 18.268], [1.621, 0.243, 22.518], [10.365, 8.348, 24.528], [9.132, 9.791, 16.048], [9.066, 1.532, 16.164], [3.368, 1.659, 23.001], [6.648, 5.954, 18.314], [1.572, 7.486, 18.843], [6.869, 0.289, 24.472], [4.505, 7.343, 18.523], [10.366, 6.908, 23.004], [4.249, 5.598, 15.42], [7.494, 2.158, 17.611], [7.569, 4.314, 17.269], [5.116, 8.022, 22.714], [3.413, 6.687, 20.903], [3.244, 3.911, 15.628], [3.044, 2.164, 12.298], [5.117, 9.496, 24.103], [8.628, 5.494, 22.518], [3.367, 0.29, 24.474], [8.614, 8.02, 22.716], [1.493, 0.563, 20.286], [3.321, 9.723, 20.031], [8.546, 10.459, 18.804], [6.863, 8.348, 24.53], [5.117, 2.774, 22.71], [6.869, 5.538, 24.473], [5.118, 4.245, 24.101], [1.569, 6.044, 20.33], [6.212, 9.115, 19.769], [10.37, 5.539, 24.478], [3.368, 5.54, 24.476], [3.368, 8.35, 24.528], [8.628, 0.242, 22.518], [1.62, 5.492, 22.518], [10.37, 0.288, 24.476], [8.719, 5.766, 20.195], [7.202, 0.785, 15.211], [8.618, 2.771, 22.716], [3.408, 1.582, 20.916], [1.436, 4.232, 16.463], [10.289, 6.844, 20.973], [1.617, 8.021, 22.717], [8.073, 3.966, 19.39], [3.67, 2.951, 19.291], [3.366, 6.91, 23.003], [6.865, 6.909, 23.004], [1.618, 9.495, 24.103], [9.988, 2.132, 17.869], [6.959, 6.611, 20.927], [1.738, 2.22, 19.176], [5.122, 0.246, 22.517], [10.369, 3.098, 24.525], [8.618, 9.494, 24.103], [6.866, 3.1, 24.527], [1.62, 2.771, 22.714], [1.62, 4.244, 24.103], [8.493, 1.945, 19.54], [3.37, 3.099, 24.527], [0.036, 9.405, 20.16], [5.096, 0.23, 20.374], [6.867, 1.661, 23.002], [8.676, 7.636, 19.106], [10.19, 1.554, 20.767], [8.621, 4.244, 24.102], [5.189, 6.043, 20.15], [5.063, 4.181, 19.945], [3.17, 8.939, 18.181], [10.369, 1.658, 23.001], [5.119, 5.495, 22.517], [2.223, 4.244, 13.943], [6.265, 8.061, 17.712], [6.986, 1.287, 20.796], [5.599, 0.29, 10.246], [7.975, 5.837, 15.502], [0.011, 4.677, 19.908], [5.074, 1.509, 18.905], [0.291, 7.268, 15.153], [10.01, 5.247, 15.333], [0.054, 8.772, 18.122], [5.356, 6.866, 13.499], [8.346, 9.284, 20.465], [10.256, 4.844, 12.623], [4.124, 2.155, 14.781], [2.443, 4.692, 19.116], [7.834, 9.463, 14.562], [6.06, 3.744, 16.076], [10.389, 1.328, 14.52], [5.481, 1.585, 16.706], [7.935, 3.856, 12.892], [1.505, 10.269, 18.358], [1.279, 3.292, 12.481], [3.706, 2.884, 17.286], [6.512, 4.773, 14.129]]}, "structure_after_r2SCAN": {"cell_angstrom": [10.5, 10.5, 30.0], "elements": "O O O O O Si Si O Si Si Si Si O O O O O O Si O O O Si O Si Si O Si Si O O O O O O Si O O O O Si O O O O Si Si Si O O O Si Si Si O O O O O O O Si O O O Si O O Si Si O O Hf O O O Hf Hf O O O O Hf O O Hf O O Hf O Hf O O O Hf O O O O O Hf Hf O O O O O O O Hf O O O O O O O Hf Hf Hf Hf O O O O O Hf O O Hf Hf O O Hf Hf O O Hf Hf O Hf Hf O O Po O O O O O O Po Po O Po O O O Po O O Dy O O Po O Dy", "tags": "00011101110100101100001110110011101000110001010010101100001001111000111112211211212111211122221112222112222221121112112221112222221211211211122111111111111111111111111", "positions_angstrom": [[0.65, 7.372, 8.923], [7.923, 1.244, 9.151], [8.606, 9.774, 6.138], [5.282, 7.903, 15.869], [3.127, 10.441, 10.978], [7.865, 6.919, 10.256], [7.054, 9.508, 6.581], [6.672, 7.621, 11.028], [8.066, 2.842, 9.524], [5.314, 7.174, 11.794], [3.577, 5.791, 7.513], [4.345, 2.034, 13.192], [9.646, 9.429, 8.446], [1.666, 3.479, 5.586], [9.045, 7.979, 10.455], [0.365, 2.667, 7.685], [1.242, 9.644, 13.92], [1.947, 4.983, 11.291], [6.63, 6.561, 7.316], [2.725, 1.775, 7.208], [2.504, 6.864, 6.914], [7.392, 6.573, 8.761], [4.452, 7.162, 14.711], [2.163, 8.985, 16.37], [5.679, 3.97, 11.325], [6.426, 0.661, 8.889], [5.387, 3.21, 12.76], [8.878, 4.336, 11.786], [10.016, 9.482, 6.878], [9.395, 3.806, 5.814], [9.242, 3.179, 10.621], [8.435, 5.571, 10.875], [5.953, 5.458, 11.872], [0.58, 0.2, 6.695], [4.29, 4.032, 10.512], [1.262, 1.297, 7.698], [8.175, 3.65, 8.127], [7.003, 2.709, 5.887], [6.689, 3.26, 10.294], [4.811, 8.768, 11.892], [0.353, 3.848, 6.538], [1.536, 0.612, 9.126], [5.041, 6.431, 7.605], [5.025, 10.082, 17.302], [3.737, 4.37, 6.768], [0.205, 0.26, 13.379], [5.783, 1.675, 6.197], [3.136, 2.977, 6.203], [9.214, 10.092, 13.071], [4.432, 2.27, 5.47], [9.759, 5.37, 17.375], [7.929, 3.869, 6.54], [3.291, 5.306, 10.476], [1.585, 0.052, 10.661], [6.676, 9.743, 8.154], [6.801, 7.912, 6.411], [5.627, 1.62, 7.831], [6.175, 0.134, 5.755], [8.98, 3.607, 15.583], [0.434, 5.36, 7.155], [0.163, 8.031, 6.461], [10.276, 8.508, 9.62], [0.799, 9.164, 10.658], [3.948, 6.654, 11.047], [4.995, 0.608, 12.799], [0.928, 6.899, 7.367], [2.892, 5.455, 8.945], [7.207, 5.324, 6.43], [4.658, 10.256, 11.428], [1.678, 8.443, 14.923], [0.765, 0.794, 11.914], [3.009, 7.738, 14.293], [0.851, 4.005, 18.253], [1.822, 0.539, 22.412], [10.567, 8.645, 24.422], [9.122, 9.966, 16.017], [9.198, 1.762, 16.127], [3.57, 1.956, 22.896], [6.853, 6.225, 18.253], [1.767, 7.744, 18.713], [7.071, 0.586, 24.367], [4.712, 7.637, 18.535], [10.568, 7.204, 22.899], [4.3, 5.572, 15.048], [7.67, 2.405, 17.548], [7.739, 4.566, 17.211], [5.318, 8.319, 22.609], [3.6, 6.98, 20.82], [3.216, 4.001, 15.524], [3.011, 2.234, 12.364], [5.319, 9.792, 23.997], [8.83, 5.791, 22.413], [3.569, 0.587, 24.368], [8.816, 8.317, 22.611], [1.701, 0.826, 20.167], [3.537, 9.999, 19.886], [8.759, 10.756, 18.727], [7.065, 8.645, 24.425], [5.319, 3.07, 22.605], [7.07, 5.835, 24.368], [5.319, 4.542, 23.996], [1.764, 6.342, 20.251], [6.462, 9.42, 19.623], [10.572, 5.836, 24.372], [3.569, 5.837, 24.37], [3.57, 8.647, 24.423], [8.83, 0.539, 22.413], [1.821, 5.789, 22.413], [10.571, 0.585, 24.37], [8.914, 6.063, 20.071], [7.311, 1.093, 15.114], [8.82, 3.068, 22.61], [3.614, 1.858, 20.815], [1.565, 4.602, 16.489], [10.472, 7.166, 20.858], [1.818, 8.317, 22.612], [8.271, 4.229, 19.323], [3.852, 3.234, 19.21], [3.568, 7.207, 22.898], [7.067, 7.206, 22.899], [1.82, 9.792, 23.998], [10.171, 2.396, 17.786], [7.168, 6.927, 20.822], [1.928, 2.484, 19.082], [5.324, 0.543, 22.412], [10.571, 3.395, 24.42], [8.82, 9.791, 23.998], [7.068, 3.396, 24.421], [1.822, 3.068, 22.608], [1.822, 4.541, 23.997], [8.677, 2.214, 19.471], [3.572, 3.395, 24.422], [0.26, 9.683, 20.044], [5.301, 0.505, 20.272], [7.068, 1.958, 22.897], [8.891, 7.939, 18.985], [10.387, 1.825, 20.659], [8.823, 4.541, 23.997], [5.38, 6.31, 20.117], [5.259, 4.458, 19.852], [3.388, 9.217, 18.025], [10.571, 1.954, 22.896], [5.32, 5.792, 22.411], [1.902, 4.098, 14.029], [6.42, 8.275, 17.64], [7.177, 1.547, 20.707], [5.603, 0.367, 10.249], [8.095, 6.023, 15.416], [0.194, 4.968, 19.881], [5.262, 1.795, 18.817], [0.403, 7.493, 15.219], [10.15, 5.454, 15.278], [0.284, 9.03, 18.027], [5.52, 7.094, 13.482], [8.579, 9.564, 20.35], [10.158, 4.758, 12.687], [4.16, 2.247, 14.794], [2.612, 4.953, 19.084], [7.852, 9.757, 14.508], [6.237, 3.975, 16.051], [10.466, 1.451, 14.45], [5.626, 1.849, 16.64], [7.805, 3.833, 12.825], [1.722, 10.537, 18.229], [1.264, 3.388, 12.295], [3.845, 3.155, 17.211], [6.572, 4.971, 14.115]]}, "notes_on_the_results": {"known_limit": "Where our DFT code holds a lanthanide's 4f shell in the core, it uses pslibrary's PAW files with an added f projector. That projector was set by agreement with VASP, so a repeat in VASP isn't wholly independent. "}, "run_times": ["melt and quench of 2 cells with the learned potential PET-MAD, 64 runs (167 atoms): 2,096 to 4,806 s each on 4 vCPUs (AMD EPYC, Intel Xeon).", "r²SCAN relaxation in our DFT code, 128 runs (167 atoms): 538 to 2,374 s each on 16 vCPUs (AMD EPYC, Intel Xeon).", "HSE06 single point in our DFT code, 4 runs (167 atoms): 766 to 1,958 s each on 16 vCPUs (AMD EPYC, Intel Xeon)."]}